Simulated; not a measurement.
{"formula": "CaAu2Al4", "space_group": "Pnma", "property": "relaxed structure and formation energy", "method": {"name": "r²SCAN", "program": "our DFT code", "known_error": "On alloys and other crystals with few anions or none in our tests, it missed measured formation enthalpies by 0.05 eV per atom and volumes by 1.5% on average. Its competing phases and elements may have used any of our builds. Put on one zero, their energies agreed within 0.13 meV per atom in nine of ten, but about one magnetic run in fifty ended in another state."}, "notes": ["A learned potential took the relaxation's first steps, and DFT finished it. No distortion of lower symmetry was looked for, except any that an order of spins or orbitals brings, so the crystal may be unstable against one.", "The values with spin–orbit coupling rest on a further run, with no atom moved. All the others leave it out. In our tests on six compounds, our DFT code and VASP differed by 0.01 eV per atom on average in the coupling's effect on the formation energy.", "The hull is built from a list of measured and predicted phases of these elements, in the same method. Most of those were relaxed by a learned potential and then loosely by DFT, which in a few left the potential's cell as it was.", "In our tests the cohesive energies of 22 transition metals missed by 0.4 eV per atom on average, and a compound carries its elements' errors in proportion.", "The states at the Fermi level are averaged over about 0.1 eV.", "A label such as Au1 counts that element's sites, in the structure's order.", "The formation energy is relative to fcc Ca, fcc Au and fcc Al.", "Our list of phases has no other structure of this formula, so none was compared."], "structure": {"cell": {"a": 17.084, "b": 4.308, "c": 7.028}, "sites": [["Ca", "4c", 0.1426, 0.25, 0.0294], ["Au", "4c", 0.215, 0.25, 0.5464], ["Au", "4c", 0.4629, 0.25, 0.7507], ["Al", "4c", 0.0634, 0.25, 0.4701], ["Al", "4c", 0.3104, 0.25, 0.2443], ["Al", "4c", 0.3142, 0.25, 0.8456], ["Al", "4c", 0.4648, 0.25, 0.3663]], "relaxed_in": "r²SCAN", "before_relaxation": {"source": "a calculated one from the Alexandria database", "space_group": "Pnma", "cell": {"a": 17.216, "b": 4.361, "c": 7.026}, "sites": [["Ca", "4c", 0.1418, 0.25, 0.0257], ["Au", "4c", 0.2155, 0.25, 0.5424], ["Au", "4c", 0.4625, 0.25, 0.7489], ["Al", "4c", 0.0634, 0.25, 0.4719], ["Al", "4c", 0.3114, 0.25, 0.2389], ["Al", "4c", 0.314, 0.25, 0.8413], ["Al", "4c", 0.4645, 0.25, 0.3604]]}}, "values": {"formation_energy_eV_per_atom": -0.548, "energy_above_hull_meV_per_atom": 22, "cohesive_energy_eV_per_atom": 3.88, "band_gap_eV": 0.0, "states_at_fermi_level_per_eV_per_atom": 0.27, "unenhanced_sommerfeld_coefficient_mJ_per_K2_per_mol_of_atoms": 0.65, "density_g_per_cm3": 6.96, "volume_Å3_per_atom": 18.47, "magnetic_order": "none", "formation_energy_with_spin_orbit_eV_per_atom": -0.581, "band_gap_with_spin_orbit_eV": 0.0, "states_at_fermi_level_with_spin_orbit_per_eV_per_atom": 0.28, "dimensions_of_bonding": 3, "is_polar": false, "nearest_neighbours_Å": {"Au–Al": 2.6, "Ca–Al": 3.05}, "neighbours": {"Ca": "10 Al at 3.05 to 3.38 Å and 4 Au (2 at 3.21 and 2 at 3.25 Å)", "Au1 and Au2": "7 Al at 2.60 to 2.70 Å and 2 Ca at 3.21 to 3.25 Å", "Al1": "4 Au (1 at 2.61, 1 at 2.65 and 2 at 2.69 Å), 5 Al (1 at 2.90, 2 at 3.08 and 2 at 3.13 Å) and 1 Ca at 3.38 Å", "Al2 and Al4": "3 Au at 2.60 to 2.70 Å, 4 Al at 2.77 to 3.11 Å and 3 Ca at 3.05 to 3.24 Å", "Al3": "4 Au (2 at 2.62, 1 at 2.63 and 1 at 2.70 Å), 5 Al (1 at 2.80, 2 at 3.11 and 2 at 3.13 Å) and 3 Ca (2 at 3.18 and 1 at 3.20 Å)"}, "lowest_mixture_of_other_formulas": [{"formula": "Ca4Au9Al13", "space_group": "P-6m2", "share_of_atoms": 0.413, "formation_energy_eV_per_atom": -0.639, "structure_is_by_analogy": true}, {"formula": "CaAuAl3", "space_group": "I4mm", "share_of_atoms": 0.397, "formation_energy_eV_per_atom": -0.54, "structure_is_from": "the Materials Project"}, {"formula": "AuAl2", "space_group": "Fm-3m", "share_of_atoms": 0.191, "formation_energy_eV_per_atom": -0.483, "structure_is_from": "the Materials Project"}], "energy_above_that_mixture_meV_per_atom": 22}, "notes_on_the_results": {"notes": ["No moments survive from a start with parallel spins."]}, "run_times": {"relaxation_and_ground_state": ["The learned potential PET-MAD, first guess at the structure, which DFT may not use (28 atoms): 16 s on 4 vCPUs (Intel Xeon).", "Our DFT code, r²SCAN single point (28 atoms, 16 k-points, spin-polarised): 32 s on 4 vCPUs (AMD EPYC).", "Our DFT code, r²SCAN single point, 3 runs (28 atoms): from 9 s (80 k-points, light settings) to 22 s (160 k-points) on 16 vCPUs (AMD EPYC), summing to 47 s.", "Our DFT code, r²SCAN relaxation, 2 runs (28 atoms): 28 s (160 k-points, 4 steps) and 35 s (84 k-points, 7 steps) on 16 vCPUs (AMD EPYC).", "Our DFT code, r²SCAN single point with band energies (28 atoms, 100 k-points, bands at 118 k-points): 40 s on 16 vCPUs (AMD EPYC).", "Our DFT code, r²SCAN single point with density of states (28 atoms, 32 k-points, 256-point k-mesh for the density of states): 21 s on 16 vCPUs (AMD EPYC).", "Our DFT code, r²SCAN+SOC single point with density of states (28 atoms, 32 k-points, 256-point k-mesh for the density of states): 66 s on 16 vCPUs (AMD EPYC).", "Together these used 66 vCPU-minutes."]}}